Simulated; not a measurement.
{"formula": "Pa2Br8Cl", "space_group": "C2/m", "property": "magnetic ground state among collinear orders", "method": {"name": "r²SCAN+rVV10", "program": "dft", "known_error": "On compounds of Ce, Yb and the actinides in our tests, it told rightly whether a magnet has a net moment or is an antiferromagnet in 29 of 41, and gave moments to 30 of 43 that have no magnetic order. Its competing phases and elements may have used any of our builds. Put on one zero, their energies agreed within 0.13 meV per atom in nine of ten, but about one magnetic run in fifty ended in another state."}, "notes": ["The moments are spins alone, and a site's is that within a sphere whose radius is about 0.4 of its atom's shortest bond.", "The values with spin–orbit coupling rest on a further run, with no atom moved and the spins started along c. All the others leave it out.", "Few compounds of Pa have been made, so a missing competing phase is likelier than usual.", "A partly filled 5f shell has several states in r²SCAN, and a calculation can end in one that is up to 0.1 eV per atom above the lowest, with another gap and another ranking of the magnetic orders.", "The moments on protactinium are the spins alone, without the orbital moment, which opposes the spin and is usually as large or larger. The real moments on protactinium, and their order, may be quite different, or they may vanish.", "r²SCAN puts the filled 5f levels of protactinium too high and the empty ones too low, so the real gap may be much wider than r²SCAN's, as it was by 1.5 to 2 eV in our tests of three dioxides."], "caution": "Some of these results are doubtful; see the notes after them.", "structure": {"cell": {"a": 8.169, "b": 12.231, "c": 8.362, "beta": 64.97}, "sites": [["Pa", "4i", 0.1944, 0, 0.2039], ["Br", "4i", 0.1835, 0, 0.5567], ["Br", "4i", 0.5595, 0, 0.1705], ["Br", "8j", 0.1932, 0.2163, 0.2329], ["Cl", "2a", 0, 0, 0]], "relaxed_in": "r²SCAN+rVV10", "starting_structure": "a calculated one from the Alexandria database"}, "values": {"magnetic_order": "ferromagnetic", "kind_of_order_is_decided_in_this_method": false, "net_moment_μB_per_formula_unit": 1.0, "magnetisation_T": 0.031, "site_moments_μB": {"Pa": 0.5}, "with_spin_orbit": {"sizes_of_spin_moments_μB": {"Pa": 0.41}, "net_spin_moment_μB_per_formula_unit": 0.82}, "without_it_on_the_same_k_points": {"sizes_of_spin_moments_μB": {"Pa": 0.5}, "net_spin_moment_μB_per_formula_unit": 1.0}, "list_of_orders": [{"order": "spins opposed in none of the Pa–Pa pairs at 4.62 Å, none at 4.71 Å, none at 5.56 Å and all at 6.87 Å", "energy_meV_per_magnetic_atom": -0.2}, {"order": "spins opposed in all of the Pa–Pa pairs at 4.62 Å, none at 4.71 Å, none at 5.56 Å and all at 6.87 Å", "energy_meV_per_magnetic_atom": 0.0}, {"order": "parallel spins", "energy_meV_per_magnetic_atom": 0}, {"order": "spins opposed in all of the Pa–Pa pairs at 4.62 Å, none at 4.71 Å, none at 5.56 Å and none at 6.87 Å", "energy_meV_per_magnetic_atom": 0.0}, {"order": "spins opposed in none of the Pa–Pa pairs at 4.62 Å, none at 4.71 Å, all at 5.56 Å and half at 6.87 Å", "energy_meV_per_magnetic_atom": 0.3}]}, "ground_state": {"method": "r²SCAN+rVV10", "program": "dft", "energy_above_hull_meV_per_atom": 21}, "notes_on_the_results": {"notes": ["By their coarse meshes of k-points, the list's energies can be several meV off.", "The crystal's relaxation moved far from the starting structure.", "The magnetic order is undecided, since the lowest states are too close to rank with confidence. One of them has opposed spins and no net moment, and the values are for another. The pairs that Cl bridges at over 140° are Pa–Cl–Pa at 5.56 Å (180°).", "This is the lowest state found from 34 collinear starts. The list's distances and energies, per Pa, are from rougher runs with fewer k-points, on one structure close to the final one. The differences below zero are too small for those runs to tell, and the lowest had no final run. The list leaves out further states, from +12.0 up.", "The states in the list of orders may have different fillings of the f orbitals, and much of their differences in energy may not be a coupling of the spins."]}}